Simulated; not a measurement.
{"material": "monolayer GeS on Co(0001)", "family": "contacts to monolayer semiconductors", "design": {"channel": "GeS", "contact": "Co", "face": null}, "method": "r²SCAN+rVV10 with PAW at 420 eV and 0.1 eV of Gaussian smearing relaxes one sheet on a slab at least 6.5 Å thick, from a structure that the learned potential PET-MAD has chosen and relaxed. A metal's values are the mean of two thicknesses. The free sheet's band edges are HSE06's, with spin–orbit shifts from r²SCAN in VASP.", "check_against_measurements": {"summary": "Against published spectra of 18 monolayers on clean conductors (such as those of Bruix et al.), hole barriers were 0.20 eV off (root mean square, and 0.64 at worst), and the change from one channel to another 0.13 eV off, while three monolayer transistors' electron barriers (Xing et al. and Liu et al.) were 0.16 to 0.63 eV under the calculated ones. The change from one contact to another is much less sure: in those spectra it was 0.23 eV off, no better than predicting no change (0.20), and in devices, mostly of thicker flakes that were calculated as one sheet, it was 0.34 eV off against 0.42, a gain that rests on one laboratory's series, with only 5 of 14 large calculated changes measured at half their size or more. One more measured contact gave no result, as its relaxation didn't settle. A later comparison, with one spectrum each of MoSSe, WSSe, PtTe₂, phosphorene, arsenene and PbI₂ (such as that of Sakano et al.), was worse: their hole barriers were 0.38 eV off (0.73 for phosphorene), and a change of channel 0.41 eV, against 0.73 for predicting none. Beyond those, only the dichalcogenides of Mo and W, PtSe₂, InSe and GaSe were compared. The other properties, the metallic compounds and most of the other contacts weren't.", "properties": {"electron barrier": {"bar": "missed, with an error of 0.23 eV in a change of contact in spectra, against 0.20 for predicting no change, though it met the bar in devices and, over all the spectra, for a change of channel", "least_change_taken_as_resolved": "0.45 eV"}, "hole barrier": {"bar": "missed, with an error of 0.23 eV in a change of contact in spectra, against 0.20 for predicting no change, though it met the bar in devices and, over all the spectra, for a change of channel", "least_change_taken_as_resolved": "0.45 eV"}}, "failed": {"a barrier's change between two contacts, against spectra": "an error in a change of 0.23 eV, against a bar of 0.40 and 0.20 for predicting no change, though it beat that against devices"}}, "no_result": "The atoms were still rearranging after 9 steps of relaxation.", "run_times": ["starting structure from the learned potential PET-MAD, 2 runs (176 to 204 atoms): 196 to 353 s each on 16 vCPUs (AMD EPYC).", "r²SCAN+rVV10 relaxation in our DFT code, 6 runs (176 to 204 atoms): 5,643 to 7,811 s each on 60 vCPUs (AMD EPYC)."]}